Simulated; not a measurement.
{"formula": "C12H13NO4", "space_group": "P-1", "property": "spin–orbit splittings at the band edges", "method": {"name": "r²SCAN with spin–orbit coupling", "program": "dft", "known_error": "In our tests on 11 semiconductors with no atom heavier than tellurium, r²SCAN's split-off energies were typically 5% under the measured ones (in Carrier and Wei, arXiv:cond-mat/0403409), while its gaps are usually too narrow, and its spin splittings have had only one test against measurement (Sakano et al., arXiv:1205.3005)."}, "notes": ["The bands, and so the gap, were made self-consistent with spin–orbit coupling, with no atom moved.", "The crystal has an inversion, which with time reversal keeps every level twofold, so no band's spins are split.", "Coordinates of k are in the reciprocal axes of the conventional cell.", "The remaining notes are on the crystal's structure and ground state.", "In a crystal of molecules, the gap in r²SCAN+rVV10 was typically 35 to 45% narrower than by G₀W₀ in our tests."], "caution": "The crystal's structure or ground state is in some doubt; see the notes after the results.", "structure": {"cell": {"a": 4.931, "b": 9.747, "c": 11.642, "alpha": 83.17, "beta": 75.67, "gamma": 92}, "sites": [["C", "2i", 0.0158, 0.0725, 0.1783], ["C", "2i", 0.0446, 0.0578, 0.7517], ["C", "2i", 0.0751, 0.916, 0.3466], ["C", "2i", 0.1537, 0.7259, 0.4912], ["C", "2i", 0.1358, 0.5441, 0.6449], ["C", "2i", 0.1917, 0.1721, 0.2031], ["C", "2i", 0.1856, 0.6372, 1.0102], ["C", "2i", 0.2118, 0.166, 0.782], ["C", "2i", 0.2543, 1.0166, 0.3703], ["C", "2i", 0.3127, 0.1433, 0.2989], ["C", "2i", 0.3748, 0.1533, 0.8592], ["C", "2i", 0.4803, 0.7229, 0.1195], ["H", "2i", -0.0238, 0.4672, 0.6992], ["H", "2i", 0.0745, 0.6797, 0.9458], ["H", "2i", 0.0735, 0.9074, 0.8978], ["H", "2i", 0.0369, 0.5831, 0.0893], ["H", "2i", 0.2069, 0.2445, 0.5581], ["H", "2i", 0.2391, 0.2721, 0.1484], ["H", "2i", 0.2037, 0.2703, 0.7388], ["H", "2i", 0.208, 0.6113, 0.7013], ["H", "2i", 0.3144, 0.4954, 0.594], ["H", "2i", 0.3443, 0.9956, 0.4457], ["H", "2i", 0.3365, 0.5665, 0.9697], ["H", "2i", 0.4097, 0.0549, 0.9056], ["H", "2i", 0.4488, 0.2207, 0.3201], ["O", "2i", -0.0033, 0.6217, 0.5664], ["O", "2i", 0.3263, 0.754, 0.0401], ["O", "2i", 0.3992, 0.7555, 0.487], ["O", "2i", 0.4919, 0.6043, 0.1649], ["N", "2i", 0.0012, 0.2101, 0.5783]], "relaxed_in": "r²SCAN+rVV10", "starting_structure": "a measured one from the Crystallography Open Database"}, "values": {"r²SCAN_gap_without_the_coupling_eV": 2.43, "r²SCAN_gap_with_the_coupling_eV": 2.43, "valence_top_at": "near k = (0.49, −0.15, 0.42)", "conduction_bottom_at": "zone-boundary point k = (0, 0.5, 0)", "valence_spin_splitting_meV": 0, "valence_spin_splitting_coefficient_α_eV_Å": 0, "conduction_spin_splitting_meV": 0, "conduction_spin_splitting_coefficient_α_eV_Å": 0}, "ground_state": {"method": "r²SCAN+rVV10", "program": "dft", "energy_above_hull_meV_per_atom": 201, "magnetic_order": "none"}, "notes_on_the_results": {"notes": ["Without the coupling, neither edge is a threefold level that lies clear of the other bands, so no split-off energy is given.", "The remaining notes are on the crystal's structure and ground state.", "The crystal's relaxation moved far from the starting structure.", "Its volume ends 11% smaller and its cell's b ends 6% shorter than in the measured structure from which it began. The calculation leaves out thermal and zero-point expansion."]}, "run_times": {"this_property": ["r²SCAN single point, 2 runs (60 atoms): 8 s (20 k-points) and 45 s (84 k-points) on 16 vCPUs (Intel Xeon).", "r²SCAN single point with band energies, 3 runs (60 atoms, 20 k-points): from 12 s (bands at 15 k-points) to 30 s (bands at 104 k-points) on 16 vCPUs (Intel Xeon), summing to 65 s.", "r²SCAN+SOC single point with band energies (60 atoms, 20 k-points, with a search for the band edges over many further k-points): 39 s on 16 vCPUs (Intel Xeon).", "Together these used 42 vCPU-minutes."]}}